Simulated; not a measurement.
{"material": "amorphous Si₀.₈Zr₀.₂O₁.₄₅N₀.₃₆ on GaN", "family": "amorphous insulators on GaN and silicon carbide", "design": {"channel": "GaN", "host": "Si", "guest": "Zr", "share": 0.2, "nitrogen": 0.2}, "what": "one cell of amorphous Si₀.₈Zr₀.₂O₁.₄₅N₀.₃₆", "formula": "Zr8N14O59Si32", "method": "Quenched from the melt with the learned potential PET-MAD, which also gave the vibrations, and relaxed with its cell in r²SCAN (our DFT code). The gap with vibrations is from one snapshot, so its difference from the gap at rest is noisy. A gap is at Γ. It passes over one filled level for every 20 anions, and up to as many empty ones that are spread over fewer than ten atoms. The optical permittivity is from r²SCAN in VASP.", "check_against_measurements": {"summary": "Barriers for holes were compared with 18 photoemission values from three groups, mostly of simple oxides on GaN. A change of insulator within one group's values was 0.63 eV off, against 1.03 eV for predicting no change, but among the metal oxides alone it was hardly better than predicting no change. Barriers for electrons failed the same check (1.6 eV off, no better than no change), and oxynitrides, the interface's own dipole and the other properties are unchecked.", "properties": {"barrier for holes": {"bar": "missed, with an error in a change of 0.63 eV, where 0.5 was allowed and predicting no change gives 1.03", "least_change_taken_as_resolved": "0.65 eV"}}, "failed": {"barrier for electrons": "an error in a change of 1.63 eV, against a bar of 0.50 and 1.60 for predicting no change"}}, "known_limit": "Against 12 measured cases on GaN and SiC, ten of this method's conduction edges were within about 0.8 eV, as often high as low. MgO's was about 3 eV too low, and that of an oxide of Al and Ti 1.5 eV too high. So a change in the barrier for electrons between insulators was no better than predicting none.", "caveats": ["By our own rule, a cell is partly crystallised if its cations' strongest Bragg peak is over half a perfect crystal's. Glassy ones have 0.15 to 0.4 of it, and some lie between.", "The hybrid's gaps of these glasses can miss those of real films by about 2 eV either way. Silica's is 9.9 eV against a measured 8.9 (Afanas'ev and Stesmans, 2000), and MgO's barriers on GaN are 2.3 eV for holes and 0.1 for electrons, against a measured 1.2 and 2.8 (Supardan and colleagues, 2019)."], "quench_ps": 13.8, "partly_crystallised": false, "density_g_cm3": 2.636, "optical_permittivity_zz": 2.72, "gap_ev": {"r2scan": 3.649, "hse06": 4.646, "dielectric_dependent_pbe0": 6.489, "dielectric_dependent_pbe0_with_vibrations": 6.273}, "cations": {"Si": {"anions_around": 3.969, "median_bond_angstrom": 1.636}, "Zr": {"anions_around": 5.625, "median_bond_angstrom": 2.115}}, "largest_force_left_ev_angstrom": 0.054, "structure_from_learned_potential": {"lattice_angstrom": [[12.015, 0.0, 0.0], [0.0, 12.015, 0.0], [0.0, 0.0, 12.015]], "sites_fractional": [["O", 0.4666, 0.9065, 0.3924], ["O", 0.9219, 0.9049, 0.7428], ["O", 0.711, 0.4244, 0.9379], ["Si", 0.9121, 0.4729, 0.7377], ["Si", 0.308, 0.1485, 0.7583], ["O", 0.3849, 0.6258, 0.3884], ["N", 0.8236, 0.5727, 0.7878], ["Si", 0.3388, 0.9236, 0.1297], ["Si", 0.603, 0.4137, 0.017], ["N", 0.4041, 0.1567, 0.3703], ["Si", 0.2303, 0.2985, 0.5325], ["O", 0.3599, 0.8405, 0.029], ["O", 0.1531, 0.7248, 0.0745], ["Si", 0.816, 0.3347, 0.9305], ["Si", 0.5384, 0.1025, 0.7061], ["Si", 0.4965, 0.5805, 0.663], ["Zr", 0.1162, 0.8809, 0.4457], ["O", 0.1994, 0.1828, 0.4644], ["Si", 0.6959, 0.1125, 0.5272], ["O", 0.456, 0.453, 0.6426], ["N", 0.1266, 0.3832, 0.5494], ["O", 0.7912, 0.0256, 0.5615], ["Zr", 0.7839, 0.6886, 0.9151], ["Si", 0.1076, 0.0871, 0.9048], ["O", 0.225, 0.164, 0.2392], ["N", 0.1541, 0.1622, 0.0097], ["O", 0.2566, 0.9882, 0.375], ["Si", 0.7553, 0.08, 0.2753], ["O", 0.499, 0.7055, 0.1846], ["O", 0.0326, 0.5273, 0.6978], ["O", 0.5203, 0.5178, 0.9935], ["N", 0.8467, 0.9751, 0.273], ["O", 0.9983, 0.5656, 0.4934], ["O", 0.2079, 0.5988, 0.5521], ["O", 0.3582, 0.1986, 0.8765], ["Zr", 0.524, 0.0466, 0.3312], ["Si", 0.4446, 0.6074, 0.2691], ["N", 0.9165, 0.3655, 0.8291], ["O", 0.0962, 0.9396, 0.59], ["O", 0.3309, 0.3538, 0.4487], ["N", 0.8716, 0.3266, 0.0534], ["O", 0.816, 0.1948, 0.237], ["Si", 0.1574, 0.1096, 0.133], ["O", 0.898, 0.2997, 0.4555], ["O", 0.0191, 0.0255, 0.4123], ["O", 0.5174, 0.2533, 0.7443], ["N", 0.7858, 0.2088, 0.8645], ["O", 0.6852, 0.6751, 0.0486], ["Zr", 0.311, 0.6856, 0.0747], ["Si", 0.4427, 0.2858, 0.4127], ["O", 0.7061, 0.7447, 0.7824], ["O", 0.9162, 0.7466, 0.1426], ["Zr", 0.0419, 0.8387, 0.0768], ["O", 0.5979, 0.8678, 0.0744], ["O", 0.8096, 0.9903, 0.9058], ["O", 0.3283, 0.8378, 0.2385], ["O", 0.5719, 0.0819, 0.5777], ["Si", 0.8865, 0.2904, 0.1765], ["Si", 0.3392, 0.8732, 0.3705], ["O", 0.5106, 0.2835, 0.5297], ["Si", 0.6218, 0.7522, 0.1404], ["N", 0.046, 0.9576, 0.9414], ["O", 0.6285, 0.5949, 0.6372], ["Si", 0.5792, 0.0009, 0.0816], ["N", 0.2696, 0.7921, 0.4586], ["O", 0.8208, 0.6789, 0.5905], ["O", 0.4841, 0.6047, 0.7947], ["O", 0.4148, 0.6617, 0.5942], ["O", 0.0313, 0.091, 0.1915], ["O", 0.1982, 0.0834, 0.7951], ["O", 0.0422, 0.8824, 0.2555], ["Si", 0.849, 0.2909, 0.5784], ["Si", 0.6165, 0.4223, 0.2775], ["Si", 0.9241, 0.9237, 0.8764], ["Si", 0.2655, 0.1276, 0.362], ["N", 0.9533, 0.8056, 0.4665], ["O", 0.4494, 0.0066, 0.1511], ["Si", 0.316, 0.6649, 0.5002], ["Zr", 0.9305, 0.9439, 0.5879], ["O", 0.9563, 0.3722, 0.2554], ["Si", 0.9117, 0.2254, 0.7945], ["O", 0.0029, 0.141, 0.8368], ["Si", 0.4412, 0.3204, 0.6387], ["O", 0.6975, 0.7774, 0.2483], ["O", 0.9188, 0.2097, 0.6597], ["O", 0.528, 0.3293, 0.3189], ["Si", 0.4537, 0.2885, 0.8743], ["Zr", 0.8577, 0.7925, 0.2834], ["O", 0.7258, 0.2365, 0.5724], ["Si", 0.9097, 0.6743, 0.4896], ["O", 0.645, 0.0629, 0.7717], ["N", 0.6746, 0.1022, 0.3893], ["O", 0.8524, 0.6327, 0.3725], ["O", 0.4116, 0.0631, 0.7224], ["O", 0.6433, 0.0441, 0.199], ["O", 0.3997, 0.4089, 0.8495], ["O", 0.851, 0.421, 0.6213], ["Si", 0.7416, 0.6447, 0.6951], ["O", 0.3235, 0.5974, 0.9397], ["O", 0.3462, 0.5673, 0.1878], ["O", 0.9089, 0.7979, 0.936], ["Si", 0.9833, 0.0058, 0.2843], ["Si", 0.7133, 0.0869, 0.8908], ["Si", 0.4299, 0.5335, 0.8937], ["O", 0.6346, 0.4024, 0.1456], ["O", 0.5553, 0.5387, 0.2986], ["O", 0.7351, 0.423, 0.3383], ["Zr", 0.8909, 0.4457, 0.3848], ["O", 0.2163, 0.9803, 0.1265], ["N", 0.3125, 0.2562, 0.6532], ["N", 0.6128, 0.0831, 0.9835], ["O", 0.5364, 0.3019, 0.9765], ["Si", 0.1023, 0.5123, 0.5789]]}, "structure_after_r2scan": {"lattice_angstrom": [[11.721, -0.161, 0.083], [-0.161, 12.026, 0.061], [0.083, 0.061, 12.376]], "sites_fractional": [["O", 0.4689, 0.905, 0.3912], ["O", 0.9202, 0.8739, 0.7608], ["O", 0.7219, 0.44, 0.9461], ["Si", 0.913, 0.4763, 0.748], ["Si", 0.3032, 0.1515, 0.749], ["O", 0.3728, 0.6325, 0.38], ["N", 0.83, 0.582, 0.7901], ["Si", 0.3478, 0.9148, 0.1356], ["Si", 0.598, 0.4234, 0.004], ["N", 0.4028, 0.1574, 0.3652], ["Si", 0.2286, 0.2976, 0.526], ["O", 0.3741, 0.833, 0.0387], ["O", 0.1522, 0.73, 0.0711], ["Si", 0.8192, 0.3406, 0.9405], ["Si", 0.5373, 0.106, 0.7059], ["Si", 0.4952, 0.5838, 0.6526], ["Zr", 0.1072, 0.8952, 0.4483], ["O", 0.1974, 0.1845, 0.4564], ["Si", 0.7042, 0.1002, 0.5338], ["O", 0.4626, 0.4537, 0.631], ["N", 0.1236, 0.3809, 0.5438], ["O", 0.793, 0.0074, 0.5718], ["Zr", 0.7783, 0.6845, 0.9227], ["Si", 0.1106, 0.0882, 0.9049], ["O", 0.2167, 0.1545, 0.2352], ["N", 0.1721, 0.1556, 0.0052], ["O", 0.2595, 0.9877, 0.3732], ["Si", 0.7666, 0.0753, 0.2865], ["O", 0.4967, 0.7052, 0.1863], ["O", 0.0358, 0.5238, 0.6959], ["O", 0.5211, 0.5273, 0.9681], ["N", 0.8513, 0.966, 0.2772], ["O", 0.9894, 0.5597, 0.4993], ["O", 0.2053, 0.5976, 0.5499], ["O", 0.3563, 0.2036, 0.8612], ["Zr", 0.5267, 0.0481, 0.3352], ["Si", 0.4367, 0.607, 0.2669], ["N", 0.9254, 0.3761, 0.8444], ["O", 0.0591, 0.9467, 0.5875], ["O", 0.3354, 0.3552, 0.4463], ["N", 0.8594, 0.3215, 0.0646], ["O", 0.8384, 0.1885, 0.2515], ["Si", 0.1666, 0.0987, 0.1232], ["O", 0.8879, 0.3235, 0.4694], ["O", 0.0443, 0.0393, 0.3833], ["O", 0.5187, 0.2591, 0.7315], ["N", 0.7854, 0.2192, 0.8699], ["O", 0.6821, 0.673, 0.057], ["Zr", 0.3089, 0.6792, 0.0701], ["Si", 0.4458, 0.2847, 0.4085], ["O", 0.7012, 0.7428, 0.7934], ["O", 0.9202, 0.7404, 0.1504], ["Zr", 0.0425, 0.8453, 0.081], ["O", 0.6157, 0.8723, 0.0899], ["O", 0.8098, 0.9975, 0.8948], ["O", 0.3269, 0.8348, 0.2438], ["O", 0.5757, 0.0744, 0.5848], ["Si", 0.8861, 0.2952, 0.1845], ["Si", 0.3369, 0.8718, 0.3706], ["O", 0.5161, 0.281, 0.5218], ["Si", 0.6253, 0.7516, 0.1482], ["N", 0.0463, 0.9576, 0.9395], ["O", 0.6335, 0.6021, 0.6395], ["Si", 0.5914, 0.0039, 0.0946], ["N", 0.2614, 0.7966, 0.4617], ["O", 0.8283, 0.7018, 0.6024], ["O", 0.4663, 0.6124, 0.7771], ["O", 0.4197, 0.6623, 0.5773], ["O", 0.0331, 0.0568, 0.1602], ["O", 0.1913, 0.0846, 0.7892], ["O", 0.0462, 0.8705, 0.2608], ["Si", 0.8498, 0.2984, 0.593], ["Si", 0.6103, 0.425, 0.2611], ["Si", 0.9203, 0.9205, 0.883], ["Si", 0.26, 0.1261, 0.356], ["N", 0.9554, 0.7964, 0.4595], ["O", 0.4577, 0.0021, 0.1607], ["Si", 0.3115, 0.6689, 0.4944], ["Zr", 0.9029, 0.8931, 0.6075], ["O", 0.966, 0.3755, 0.256], ["Si", 0.9173, 0.2371, 0.8042], ["O", 0.004, 0.1532, 0.8527], ["Si", 0.444, 0.321, 0.6261], ["O", 0.6987, 0.7656, 0.2561], ["O", 0.9291, 0.228, 0.673], ["O", 0.5349, 0.3247, 0.3153], ["Si", 0.4525, 0.297, 0.8565], ["Zr", 0.8627, 0.7856, 0.2874], ["O", 0.7348, 0.222, 0.5821], ["Si", 0.906, 0.669, 0.4928], ["O", 0.6351, 0.0731, 0.7842], ["N", 0.6847, 0.0932, 0.3988], ["O", 0.8376, 0.6247, 0.3865], ["O", 0.4062, 0.0655, 0.7167], ["O", 0.6527, 0.0529, 0.2086], ["O", 0.3938, 0.4142, 0.8352], ["O", 0.8372, 0.4212, 0.6462], ["Si", 0.7441, 0.6508, 0.7047], ["O", 0.3158, 0.5965, 0.9353], ["O", 0.3391, 0.5644, 0.1853], ["O", 0.8946, 0.8036, 0.9565], ["Si", 0.9925, 0.9971, 0.2726], ["Si", 0.7126, 0.0943, 0.8958], ["Si", 0.4212, 0.539, 0.8785], ["O", 0.604, 0.4113, 0.132], ["O", 0.5462, 0.5351, 0.2977], ["O", 0.7406, 0.4226, 0.3011], ["Zr", 0.8887, 0.4505, 0.3753], ["O", 0.2251, 0.9713, 0.1218], ["N", 0.3109, 0.2561, 0.643], ["N", 0.6203, 0.086, 0.9962], ["O", 0.5401, 0.3107, 0.9525], ["Si", 0.0997, 0.5076, 0.5776]]}, "run_times": ["r²SCAN and HSE06 on the channel's crystal in our DFT code (4 atoms): 11 s on 16 vCPUs (Intel Xeon).", "melt, quench and vibrations of the glass with PET-MAD, 6 runs (113 atoms): 1,919 to 2,531 s each on 4 vCPUs (AMD EPYC).", "r²SCAN relaxation of the glass in our DFT code, 6 runs (113 atoms): 293 to 877 s each on 16 vCPUs (Intel Xeon).", "levels of the glass in our DFT code, once with HSE06 and twice with dielectric-dependent PBE0, 6 runs (113 atoms): 265 to 465 s each on 16 vCPUs (Intel Xeon).", "melt and quench of the insulator on the channel with PET-MAD, 10 runs (303 atoms): 1,390 to 2,240 s each on 16 vCPUs (AMD EPYC).", "r²SCAN relaxation of the stack in our DFT code, 10 runs (393 atoms): 470 to 1,534 s each on 16 vCPUs (Intel Xeon)."]}